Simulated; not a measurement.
{"formula": "FeTiO3", "space_group": "Pnma", "property": "infrared spectrum", "method": {"name": "r²SCAN+U (U = 2.5 eV on Fe and 1.4 eV on Ti), from the harmonic vibrations at Γ and the Born charges, with those charges from Berry phases, and with the electronic permittivity in HSE06", "program": "dft", "known_error": "In our tests of r²SCAN on 200 measured infrared and Raman lines of 41 crystals, half of the frequencies were within 1.6% and nine in ten within 7%, soft ones worst, but no intensity was compared with a measurement; none of those tests was on a magnet."}, "notes": ["In our tests HSE06's electronic permittivity was 5% below the measured one in MnO, and 7 to 25% below PBEsol+U's in four oxides.", "By symmetry, the optical modes are 7Ag + 5B1g + 7B2g + 5B3g, seen in Raman spectra alone; 9B1u + 7B2u + 9B3u, seen in infrared spectra alone; and 8Au, seen in neither.", "Only a few kinds of bond are examined in naming a mode's motion, so it may also stretch others.", "The lines are at their harmonic, transverse frequencies, and a negative one is imaginary. Stability away from Γ wasn't calculated. Intensities are areas, averaged over directions and for a mole of the formula as it's written. A relative one has the largest as 100, and is null where symmetry forbids the line. Brackets give the direction of the field that is absorbed. Only the main shares of the kinetic energy are given.", "The remaining notes are on the crystal's structure and ground state.", "In our tests on oxides, the gap in r²SCAN with a U missed measured ones by 0.5 eV on average, and was about as often too wide as too narrow.", "r²SCAN+U can choose the wrong magnetic order, or give one to a crystal that really has none."], "caution": "Some of these results are doubtful; see the notes after them.", "structure": {"cell": {"a": 5.224, "b": 7.477, "c": 5.193}, "sites": [["Fe", "4c", 0.0374, 0.25, 0.5108], ["Ti", "4a", 0, 0, 0], ["O", "4c", 0.4395, 0.25, 0.6056], ["O", "8d", 0.1794, 0.5573, 0.6743]], "relaxed_in": "r²SCAN+U (U = 2.5 eV on Fe and 1.4 eV on Ti)", "starting_structure": "a calculated one from the Open Quantum Materials Database"}, "values": {"infrared_active_lines": 25, "strongest_line_cm-1": null, "as_calculated_for_the_unstable_structure": {"strongest_line_cm-1": 70, "its_intensity_km_per_mol": 1822, "total_intensity_km_per_mol": 9078, "highest_polar_longitudinal_frequency_cm-1": 759, "lines": [{"frequency_cm-1": -127, "symmetry": "B2u (∥ b)", "relative_intensity": 48, "raman_active": false, "kinetic_energy": "O 67%, Fe 30%"}, {"frequency_cm-1": 57, "symmetry": "Au", "relative_intensity": null, "raman_active": false, "kinetic_energy": "Ti 61%, Fe 37%"}, {"frequency_cm-1": 70, "symmetry": "B3u (∥ a)", "relative_intensity": 100, "raman_active": false, "kinetic_energy": "Ti 65%, O 28%", "motion": "stretches Ti–O"}, {"frequency_cm-1": 76, "symmetry": "B2u (∥ b)", "relative_intensity": 1, "raman_active": false, "kinetic_energy": "Ti 98%", "motion": "stretches Ti–O"}, {"frequency_cm-1": 87, "symmetry": "B1u (∥ c)", "relative_intensity": 90, "raman_active": false, "kinetic_energy": "Ti 70%, O 22%", "motion": "stretches Ti–O"}, {"frequency_cm-1": 87, "symmetry": "B3g", "relative_intensity": null, "raman_active": true, "kinetic_energy": "Fe 85%"}, {"frequency_cm-1": 89, "symmetry": "Au", "relative_intensity": null, "raman_active": false, "kinetic_energy": "Fe 54%, Ti 42%"}, {"frequency_cm-1": 139, "symmetry": "B1u (∥ c)", "relative_intensity": 1, "raman_active": false, "kinetic_energy": "Fe 79%, Ti 16%"}, {"frequency_cm-1": 143, "symmetry": "Au", "relative_intensity": null, "raman_active": false, "kinetic_energy": "Ti 80%"}, {"frequency_cm-1": 150, "symmetry": "B3u (∥ a)", "relative_intensity": 14, "raman_active": false, "kinetic_energy": "Fe 64%, O 21%"}, {"frequency_cm-1": 162, "symmetry": "Ag", "relative_intensity": null, "raman_active": true, "kinetic_energy": "Fe 97%"}, {"frequency_cm-1": 172, "symmetry": "Au", "relative_intensity": null, "raman_active": false, "kinetic_energy": "O 84%, Ti 16%"}, {"frequency_cm-1": 175, "symmetry": "B2g", "relative_intensity": null, "raman_active": true, "kinetic_energy": "Fe 91%"}, {"frequency_cm-1": 179, "symmetry": "B1g", "relative_intensity": null, "raman_active": true, "kinetic_energy": "Fe 91%"}, {"frequency_cm-1": 193, "symmetry": "B2u (∥ b)", "relative_intensity": 44, "raman_active": false, "kinetic_energy": "Ti 71%, Fe 18%"}, {"frequency_cm-1": 201, "symmetry": "B2g", "relative_intensity": null, "raman_active": true, "kinetic_energy": "Fe 98%"}, {"frequency_cm-1": 204, "symmetry": "Ag", "relative_intensity": null, "raman_active": true, "kinetic_energy": "Fe 79%, O 21%"}, {"frequency_cm-1": 211, "symmetry": "B1u (∥ c)", "relative_intensity": 27, "raman_active": false, "kinetic_energy": "O 65%, Fe 32%"}, {"frequency_cm-1": 214, "symmetry": "B3u (∥ a)", "relative_intensity": 31, "raman_active": false, "kinetic_energy": "Fe 52%, O 41%"}, {"frequency_cm-1": 232, "symmetry": "B2u (∥ b)", "relative_intensity": 38, "raman_active": false, "kinetic_energy": "O 82%", "motion": "stretches Fe–O and Ti–O"}, {"frequency_cm-1": 249, "symmetry": "B3u (∥ a)", "relative_intensity": 0, "raman_active": false, "kinetic_energy": "O 79%"}, {"frequency_cm-1": 270, "symmetry": "B2g", "relative_intensity": null, "raman_active": true, "kinetic_energy": "O 99%"}, {"frequency_cm-1": 276, "symmetry": "B3g", "relative_intensity": null, "raman_active": true, "kinetic_energy": "O 85%"}, {"frequency_cm-1": 281, "symmetry": "B1g", "relative_intensity": null, "raman_active": true, "kinetic_energy": "O 95%"}, {"frequency_cm-1": 285, "symmetry": "Au", "relative_intensity": null, "raman_active": false, "kinetic_energy": "O 95%", "motion": "stretches Fe–O and Ti–O"}, {"frequency_cm-1": 292, "symmetry": "Ag", "relative_intensity": null, "raman_active": true, "kinetic_energy": "O 89%"}, {"frequency_cm-1": 325, "symmetry": "B1u (∥ c)", "relative_intensity": 0, "raman_active": false, "kinetic_energy": "O 72%, Ti 17%", "motion": "stretches Fe–O"}, {"frequency_cm-1": 326, "symmetry": "Ag", "relative_intensity": null, "raman_active": true, "kinetic_energy": "O 91%", "motion": "stretches Fe–O"}, {"frequency_cm-1": 336, "symmetry": "B3u (∥ a)", "relative_intensity": 12, "raman_active": false, "kinetic_energy": "O 53%, Ti 44%"}, {"frequency_cm-1": 345, "symmetry": "B1u (∥ c)", "relative_intensity": 15, "raman_active": false, "kinetic_energy": "O 59%, Fe 20%, Ti 20%"}, {"frequency_cm-1": 347, "symmetry": "Au", "relative_intensity": null, "raman_active": false, "kinetic_energy": "Ti 97%"}, {"frequency_cm-1": 369, "symmetry": "B1g", "relative_intensity": null, "raman_active": true, "kinetic_energy": "O 97%", "motion": "stretches Fe–O"}, {"frequency_cm-1": 371, "symmetry": "B2u (∥ b)", "relative_intensity": 11, "raman_active": false, "kinetic_energy": "Ti 51%, O 49%", "motion": "stretches Ti–O"}, {"frequency_cm-1": 390, "symmetry": "B1u (∥ c)", "relative_intensity": 21, "raman_active": false, "kinetic_energy": "Ti 75%, O 22%"}, {"frequency_cm-1": 391, "symmetry": "B3u (∥ a)", "relative_intensity": 5, "raman_active": false, "kinetic_energy": "O 49%, Ti 26%, Fe 24%", "motion": "stretches Fe–O"}, {"frequency_cm-1": 392, "symmetry": "B2g", "relative_intensity": null, "raman_active": true, "kinetic_energy": "O 95%"}, {"frequency_cm-1": 412, "symmetry": "B2u (∥ b)", "relative_intensity": 2, "raman_active": false, "kinetic_energy": "O 59%, Ti 40%", "motion": "stretches Ti–O"}, {"frequency_cm-1": 432, "symmetry": "B3u (∥ a)", "relative_intensity": 0, "raman_active": false, "kinetic_energy": "O 54%, Ti 44%", "motion": "stretches Ti–O"}, {"frequency_cm-1": 439, "symmetry": "Au", "relative_intensity": null, "raman_active": false, "kinetic_energy": "O 99%", "motion": "stretches Ti–O"}, {"frequency_cm-1": 454, "symmetry": "B1u (∥ c)", "relative_intensity": 2, "raman_active": false, "kinetic_energy": "Ti 59%, O 37%", "motion": "stretches Ti–O"}, {"frequency_cm-1": 456, "symmetry": "Ag", "relative_intensity": null, "raman_active": true, "kinetic_energy": "O 97%", "motion": "stretches Fe–O"}, {"frequency_cm-1": 463, "symmetry": "Ag", "relative_intensity": null, "raman_active": true, "kinetic_energy": "O 99%", "motion": "stretches Fe–O and Ti–O"}, {"frequency_cm-1": 478, "symmetry": "B3g", "relative_intensity": null, "raman_active": true, "kinetic_energy": "O 100%"}, {"frequency_cm-1": 481, "symmetry": "B1u (∥ c)", "relative_intensity": 0, "raman_active": false, "kinetic_energy": "O 89%", "motion": "stretches Fe–O"}, {"frequency_cm-1": 490, "symmetry": "B2g", "relative_intensity": null, "raman_active": true, "kinetic_energy": "O 96%", "motion": "stretches Fe–O"}, {"frequency_cm-1": 492, "symmetry": "B1g", "relative_intensity": null, "raman_active": true, "kinetic_energy": "O 100%", "motion": "stretches Ti–O"}, {"frequency_cm-1": 507, "symmetry": "Au", "relative_intensity": null, "raman_active": false, "kinetic_energy": "O 99%", "motion": "stretches Ti–O"}, {"frequency_cm-1": 507, "symmetry": "B3u (∥ a)", "relative_intensity": 11, "raman_active": false, "kinetic_energy": "O 82%, Ti 17%"}, {"frequency_cm-1": 520, "symmetry": "B3g", "relative_intensity": null, "raman_active": true, "kinetic_energy": "O 100%", "motion": "stretches Ti–O"}, {"frequency_cm-1": 523, "symmetry": "B2u (∥ b)", "relative_intensity": 17, "raman_active": false, "kinetic_energy": "O 99%", "motion": "stretches Ti–O"}, {"frequency_cm-1": 524, "symmetry": "Ag", "relative_intensity": null, "raman_active": true, "kinetic_energy": "O 99%", "motion": "stretches Ti–O and Fe–O"}, {"frequency_cm-1": 529, "symmetry": "B1u (∥ c)", "relative_intensity": 5, "raman_active": false, "kinetic_energy": "O 98%", "motion": "stretches Ti–O and Fe–O"}, {"frequency_cm-1": 538, "symmetry": "B2g", "relative_intensity": null, "raman_active": true, "kinetic_energy": "O 100%", "motion": "stretches Fe–O"}, {"frequency_cm-1": 576, "symmetry": "B3u (∥ a)", "relative_intensity": 2, "raman_active": false, "kinetic_energy": "O 60%, Ti 38%"}, {"frequency_cm-1": 697, "symmetry": "B1g", "relative_intensity": null, "raman_active": true, "kinetic_energy": "O 99%", "motion": "stretches Ti–O"}, {"frequency_cm-1": 719, "symmetry": "B2g", "relative_intensity": null, "raman_active": true, "kinetic_energy": "O 100%", "motion": "stretches Ti–O"}, {"frequency_cm-1": 758, "symmetry": "B3g", "relative_intensity": null, "raman_active": true, "kinetic_energy": "O 100%", "motion": "stretches Ti–O"}]}}, "ground_state": {"method": "r²SCAN+U", "program": "dft", "energy_above_hull_meV_per_atom": 63, "magnetic_order": "antiferromagnetic"}, "notes_on_the_results": {"notes": ["The second strongest line, at 87 cm⁻¹, is 90% as strong as the strongest, so a small error could make them change places. No line or strength counts as a value, since the structure is unstable.", "The Born charges, as means over directions and each element's atoms, are 2.47 for Fe, 6.66 for Ti and −3.04 for O. A line's dipole needn't follow from the mean Born charges, since their principal values run from −4.94 to −1.90 for O.", "An imaginary frequency means that in r²SCAN+U the crystal would distort along that vibration. Moving the atoms along the vibration at 127i cm⁻¹ would lower the space group to Pna2_1.", "The remaining notes are on the crystal's structure and ground state.", "The crystal lies 63 meV per atom above another structure of this formula, one from the Materials Project in space group P-1."]}, "run_times": {"this_property": ["r²SCAN+U finite-difference Γ-point phonons with their ground state (20 atoms, 72 k-points, spin-polarised): 14 min on 16 vCPUs (Intel Xeon).", "r²SCAN+U single point with Berry-phase polarisation, 18 runs (20 atoms, 144 k-points, spin-polarised): 21 to 77 s each on 16 vCPUs (Intel Xeon), summing to 16 min.", "HSE06 single point (20 atoms, 24 k-points, spin-polarised): 1.8 min on 16 vCPUs (Intel Xeon).", "HSE06 DFPT permittivity and Born charges with their ground state (20 atoms, 24 k-points, further k-points of its own for the field's response, spin-polarised): 15 min on 16 vCPUs (Intel Xeon).", "Together these used 13 vCPU-hours."]}}